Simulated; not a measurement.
{"formula": "NaAc(CO3)2", "space_group": "Pmc2_1", "property": "relaxed structure and formation energy", "method": {"name": "r²SCAN", "program": "dft", "known_error": "On oxides and halides in our tests, it missed measured formation enthalpies by 0.07 eV per atom and volumes by 1% on average."}, "notes": ["A learned potential took the relaxation's first steps, and DFT finished it. No distortion of lower symmetry was looked for, except any that an order of spins or orbitals brings, so the crystal may be unstable against one.", "The values with spin–orbit coupling rest on a further run, with no atom moved. All the others leave it out.", "The hull is built from a list of measured and predicted phases of these elements, in the same method. Most of those were relaxed by a learned potential and then loosely by DFT, which in a few left the potential's cell as it was.", "A label such as C1 counts that element's sites, in the structure's order.", "The formation energy is relative to bcc Na, fcc Ac, graphite and O₂ molecules.", "Our list of phases has no other structure of this formula, so none was compared.", "Actinium has no stable isotope, so this crystal is radioactive.", "The gap in r²SCAN is typically 20 to 30% too narrow, by our tests."], "values": {"formation_energy_eV_per_atom": -2.332, "energy_above_hull_meV_per_atom": 0, "cohesive_energy_eV_per_atom": 6.02, "band_gap_eV": 5.47, "gap_is_direct": false, "least_direct_gap_eV": 5.52, "density_g_per_cm3": 4.82, "volume_Å3_per_atom": 12.75, "magnetic_order": "none", "formation_energy_with_spin_orbit_eV_per_atom": -2.329, "band_gap_with_spin_orbit_eV": 5.47, "least_direct_gap_with_spin_orbit_eV": 5.52, "dimensions_of_bonding": 3, "is_polar": true, "nearest_neighbours_Å": {"C–O": 1.28, "Na–O": 2.39, "Ac–O": 2.61}, "neighbours": {"Na": "7 O at 2.39 to 2.65 Å", "Ac": "10 O at 2.61 to 2.73 Å", "C1 and C2": "3 O at 1.28 to 1.29 Å", "O1 and O3": "1 C at 1.29 Å, 1 Na at 2.58 to 2.65 Å and 2 Ac at 2.64 to 2.73 Å", "O2": "1 C at 1.29 Å and 2 Ac at 2.61 and 2.69 Å", "O4": "1 C at 1.28 Å, 2 Na at 2.39 and 2.41 Å and 1 Ac at 2.65 Å"}, "shortest_distances_of_other_pairs_Å": {"Na–C": 2.9, "Ac–C": 3.04, "Na–Na": 3.71, "Na–Ac": 3.96}, "lowest_mixture_of_other_formulas": [{"formula": "Ac2(CO3)3", "space_group": "I2_13", "share_of_atoms": 0.7, "formation_energy_eV_per_atom": -2.478, "structure_is_by_analogy": true}, {"formula": "Na2CO3", "space_group": "C2/m", "share_of_atoms": 0.3, "formation_energy_eV_per_atom": -1.875, "structure_is_from": "the Materials Project"}], "energy_above_that_mixture_meV_per_atom": -34}, "structure": {"cell": {"a": 5.26, "b": 6.571, "c": 7.381}, "sites": [["Na", "2a", 0, 0.0255, 0], ["Ac", "2b", 0.5, 0.3647, 0.2998], ["C", "2a", 0, 0.4662, 0.972], ["C", "2b", 0.5, 0.0891, 0.7174], ["O", "2a", 0, 0.3591, 0.3932], ["O", "2b", 0.5, 0.2667, 0.6422], ["O", "4c", 0.213, 0.3783, 0.0069], ["O", "4c", 0.2901, 0.0027, 0.2527]], "relaxed_in": "r²SCAN", "before_relaxation": {"source": "a guess, made by putting other elements into another crystal's structure, and relaxing or resizing it with learned potentials", "space_group": "Pmc2_1", "cell": {"a": 5.238, "b": 6.542, "c": 7.29}, "sites": [["Na", "2a", 0, 0.0295, 0], ["Ac", "2b", 0.5, 0.3624, 0.3013], ["C", "2a", 0, 0.4676, 0.9727], ["C", "2b", 0.5, 0.0911, 0.7179], ["O", "2a", 0, 0.3572, 0.3926], ["O", "2b", 0.5, 0.2717, 0.6459], ["O", "4c", 0.2139, 0.3794, 0.008], ["O", "4c", 0.2895, 0.0021, 0.2507]]}}, "notes_on_the_results": {"notes": ["Through its 7 O, Na shares edges with 2 Na, 4 Ac and 1 C, and corners with 2 Ac and 5 C. Through its 10 O, Ac shares faces with 2 Ac, edges with 4 Na and 3 C, and corners with 2 Na, 2 Ac and 4 C. Through its 3 O, C1 shares edges with 1 Na and 2 Ac, and corners with 1 Na and 2 Ac. Through its 3 O, C2 shares an edge with 1 Ac, and corners with 4 Na and 2 Ac.", "The relaxed crystal is itself among the listed phases, one built by analogy with a form of NaLaC₂O₆.", "No moments survive from a start with parallel spins.", "The band gap is indirect, from the zone-boundary point k = (0, 0.5, 0) to Γ. The least direct gap lies at Γ. Here k is in the reciprocal axes of the conventional cell."]}, "run_times": {"relaxation_and_ground_state": ["The learned potential PET-MAD, first guess at the structure, which DFT may not use (20 atoms): 12 s on 4 vCPUs (Intel Xeon).", "r²SCAN single point, 3 runs (20 atoms): from 24 s (24 k-points) to 1.8 min (48 k-points, spin-polarised) on 4 vCPUs (Intel Xeon), summing to 3.3 min.", "r²SCAN relaxation (20 atoms, 48 k-points, 9 steps): 74 s on 16 vCPUs (Intel Xeon).", "r²SCAN single point with band energies (20 atoms, 54 k-points, bands at 68 k-points): 38 s on 16 vCPUs (Intel Xeon).", "r²SCAN single point with band energies (20 atoms, 54 k-points, bands at 8 k-points): 41 s on 4 vCPUs (Intel Xeon).", "r²SCAN+SOC single point with band energies (20 atoms, 24 k-points, bands at 13 k-points): 36 s on 16 vCPUs (AMD EPYC).", "Together these used 56 vCPU-minutes."]}}